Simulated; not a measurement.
{"subject": "A step of wet etching: the Si–O bond of SiH(GeH₃)₂–OH, attacked in water by HF₂⁻, with 3 further water molecules", "context": "The cluster is a free molecule that stands for one site of SiGe, with no lattice to hold it. The etchant is met in buffered and dilute HF. Clusters and etchants are crossed systematically, so this needn't be a workable etch, and one step's rate isn't a film's etch rate.", "cluster_smiles": "[GeH3][SiH:1]([GeH3])[OH:2]", "etchant_smiles": "[F-:3].F", "numbered_atoms": "1 is the centre, 2 leaves it, and 3 or an atom like it attacks. Protons on N, O, S and halogens are free to move, so the names are of the starting forms.", "total_charge": -1, "method": {"search": "A learned potential (OrbMol-v2), with a correction for the solvent that we fitted to DFT, searched at random for the complexes, intermediates and saddles, with protons passing directly or by way of the other molecules. It kept only paths on which the named etchant breaks the named bond, though a water may bind the centre too, and which leave the cluster's other bonds whole. So an attack by another of the molecules, on another bond or on a capping group may be faster. Most of that search ran on a quicker network that we taught to copy the potential, which then refined the lowest. All structures are closed shells, so no path by way of radicals, or of the solid's own electrons and holes, was searched.", "structures_and_vibrations": "B3LYP-D4 in PySCF, in a C-PCM continuum of water with SMD's radii (but at least 2 Å for metals), then converged the lowest candidates, followed each saddle downhill to both its ends by relaxations in short steps, and gave the vibrations, by differences of its forces. Its basis is def2-SVP on H to F, and def2-TZVP on heavier atoms without the main groups' f functions, with diffuse functions on N, chalcogens and halogens. Every structure, vibration and energy here is from DFT or beyond. ", "energies": "Final energies are single points by PySCF, in the def2-TZVPD basis with density fitting, in SMD's continuum of water at 25 °C, with SMD18's radii for Br and I and at least 2 Å for each metal. Elements past Kr have def2's scalar-relativistic core potentials, and there is no other relativity, no spin–orbit coupling and no counterpoise correction. The second continuum is C-PCM, with 1.2 times the van der Waals radii (1.32 Å for H, and at least 2.4 Å for metals) and no surface tensions. The values in a vacuum are on the same structures. There most ions with two or more negative charges don't bind their last electrons, which only the basis holds in. CCSD(T) is a composite estimate of its basis limit in a vacuum, with ωB97M-V's solvation energy added: Hartree–Fock in quadruple zeta, MP2's correlation extrapolated from triple and quadruple zeta (both by PySCF), and Psi4's DLPNO-CCSD(T) less its local MP2 in triple zeta, with its normal cut-offs, but for a tight one on pairs and looser ones on triples. The bases are jun-cc-pV(n+d)Z for H, B to F and Al to Cl, cc-pwCVnZ for the d block, and aug-cc-pwCVnZ less its highest diffuse shell for the heavier p block, with core potentials from Cu on. The d block's outer cores and the heavier p block's d shells are correlated, and other cores are frozen. On 14 small reactions of ours, the local approximation was 0.014 eV (0.6% of their mean size) from canonical CCSD(T) on average, and at most 0.04 eV (3%), and bound every complex a little too weakly.", "charges_and_bond_orders": "Charges, Wiberg's bond orders (both in intrinsic atomic orbitals) and frontier levels are ωB97M-V's in SMD. Atoms are numbered by their lines in that point's own structure, and angles are in degrees.", "free_energies": "A free energy adds to each method's energy the zero-point and thermal terms of a rigid rotor and harmonic oscillator, with Grimme's free-rotor entropy for soft modes, at 1 mol/L. Each state is the lowest arrangement that was found for it, with no symmetry number or entropy of conformers, so values are for one bond. Changes of conformer and of hydrogen bonds, the moves of protons away from an intermediate's centre or within the reactants' and products' complexes, and a metal's uptake of water are all taken to be fast.", "barriers_and_rates": "The barrier is the largest rise in free energy along the path, from the separate reactants, their complex, or any intermediate that is reached before that rise's top. B3LYP-D4, with estimated thermal terms, judges which minima off the path are so reached. But where such a minimum seemed deep enough to raise the barrier, and its way in lay within about 30 kJ/mol of that top, ωB97M-V at 25 °C settles it for all methods. Every method's barrier is along the path that is lowest by ωB97M-V, which needn't be its own lowest. Rates are Eyring's, with no tunnelling or recrossing. The continuum is that of pure water at 25 °C at every temperature, which is a rough stand-in for a hot or concentrated bath, and its own entropy is counted in the energy. Bringing molecules together costs a gas's entropy here, so a barrier from the separate reactants probably grows too fast with temperature, by roughly 15 kJ/mol in 100 K, and these rates give no reliable activation energy."}, "known_errors": "These calculations missed their check against measurements, in every method. On 31 measured rates of molecules in water, ωB97M-V's barriers are 13 kJ/mol (17%) off on average, which is over a hundredfold in rate. It orders 49 of 53 clearly different pairs of molecules' rates rightly, but its differences are about as far off as the measured ones are large. Against 19 etch rates of Si, Ge and their compounds, each taken as one site's barrier, it's 27 kJ/mol (30%) off, and orders only 16 of 21 clear pairs rightly, so it doesn't predict selectivities. Its 22 activation energies are 30 kJ/mol (51%) too low on average. No molecule tested an oxidation, fluoride's attack on Si, or any bond of Si or Ge but Si–O, and nothing tested HfO₂, ZrO₂, a low-k film or any III–V compound but AlN. For Si–O bonds, ωB97M-V's barriers are 13 kJ/mol (19%) too high on average for four methylsiloxanes with H₃O⁺ and OH⁻, but 30 (30%) too low against six etch rates of silica. In our own tests, three new searches in place of the one, with an earlier and less thorough way of following them up, moved 102 barriers by 4 kJ/mol (6%) on average, 13 of them by over 10, and by at most 26. Converging and vibrating the structures again in a triple-zeta basis on every atom moved 21 smaller cases' barriers by 1.2 kJ/mol (1.4%) on average, and by at most 4. The forces leave out the grid's response. Adding it, on a finer grid, moved 34 structures' free energies by 0.3 kJ/mol on average (0.4% of a typical barrier), and by at most 3.", "separate_reactants": {"about": "The zero of every level is the cluster alone at 1 mol/L, and the etchant together with its waters at 1 mol/L, each in the continuum. The etchant's waters are arranged as in a further search, for forms with fewer hydrogen bonds, whose softer vibrations lower the free energy. ", "cluster": {"centre": "Si2", "centre's_charge": 0.78, "centre's_neighbours": [{"atoms": "Si2–O1", "group": "OH, which leaves", "length_ang": 1.675, "bond_order": 0.74, "charge": -0.91, "hydrogen_bonds_accepted": 0}, {"atoms": "Si2–Ge3", "group": "GeH₃", "length_ang": 2.397, "bond_order": 0.95, "charge": 0.18, "angle_from_the_leaving_atom": 112}, {"atoms": "Si2–Ge4", "group": "GeH₃", "length_ang": 2.397, "bond_order": 0.95, "charge": 0.18, "angle_from_the_leaving_atom": 111}, {"atoms": "Si2–H6", "group": "H", "length_ang": 1.485, "bond_order": 0.93, "charge": -0.14, "angle_from_the_leaving_atom": 104}], "highest_filled_eV": -9.087, "lowest_empty_eV": 0.9}, "etchant_with_its_waters": {"molecules": "HF₂⁻ + 3 H₂O", "highest_filled_eV": -11.33, "imaginary_modes_counted_as_real_per_cm": ["52i"]}}, "mechanism": "associative: the centre takes a new group, and the bond breaks afterwards", "lowest_path_found": [{"point": "the reactants' complex", "molecules": "Ge₂SiH₈O + HF₂⁻ + 3 H₂O", "free_energy_at_25_C_kJ_per_mol": {"ωB97M-V": 29.5, "PBE0-D3(BJ)": 21.7, "r²SCAN-D4": 20.5, "LC-ωPBE-D3(BJ)": 30.5, "ωB97M-V in C-PCM": 27.8}, "energy_without_thermal_terms_by_ωB97M-V_kJ_per_mol": -42.9, "centre": "Si2", "centre's_charge": 0.79, "centre's_neighbours": [{"atoms": "Si2–O4", "group": "OH, which leaves", "length_ang": 1.656, "bond_order": 0.78, "charge": -0.94, "hydrogen_bonds_accepted": 0}, {"atoms": "Si2–Ge1", "group": "GeH₃", "length_ang": 2.397, "bond_order": 0.94, "charge": 0.17, "angle_from_the_leaving_atom": 112}, {"atoms": "Si2–Ge3", "group": "GeH₃", "length_ang": 2.399, "bond_order": 0.94, "charge": 0.18, "angle_from_the_leaving_atom": 113}, {"atoms": "Si2–H13", "group": "H", "length_ang": 1.488, "bond_order": 0.92, "charge": -0.15, "angle_from_the_leaving_atom": 106}]}, {"point": "saddle 1", "what": "Between the two ends of its descents, Si2–F5 forms.", "unstable_mode_per_cm": "129i", "that_mode_mostly_changes": ["Si2–F5"], "free_energy_at_25_C_kJ_per_mol": {"ωB97M-V": 62.0, "PBE0-D3(BJ)": 64.5, "r²SCAN-D4": 52.9, "LC-ωPBE-D3(BJ)": 72.1, "ωB97M-V in C-PCM": 54.4}, "energy_without_thermal_terms_by_ωB97M-V_kJ_per_mol": -18.1, "centre": "Si2", "centre's_charge": 0.87, "centre's_neighbours": [{"atoms": "Si2–O4", "group": "OH, which leaves", "length_ang": 1.688, "bond_order": 0.71, "charge": -0.88, "hydrogen_bonds_accepted": 1}, {"atoms": "Si2–Ge1", "group": "GeH₃", "length_ang": 2.442, "bond_order": 0.86, "charge": 0.09, "angle_from_the_leaving_atom": 95}, {"atoms": "Si2–Ge3", "group": "GeH₃", "length_ang": 2.399, "bond_order": 0.92, "charge": 0.17, "angle_from_the_leaving_atom": 121}, {"atoms": "Si2–F5", "group": "F", "length_ang": 2.158, "bond_order": 0.2, "charge": -0.67, "hydrogen_bonds_accepted": 2, "angle_from_the_leaving_atom": 84}, {"atoms": "Si2–H13", "group": "H", "length_ang": 1.484, "bond_order": 0.89, "charge": -0.17, "angle_from_the_leaving_atom": 116}]}, {"point": "intermediate 1", "what": "an adduct", "molecules": "Ge₂SiH₈OF⁻ + HF + 3 H₂O", "free_energy_at_25_C_kJ_per_mol": {"ωB97M-V": 42.4, "PBE0-D3(BJ)": 45.1, "r²SCAN-D4": 39.9, "LC-ωPBE-D3(BJ)": 48.3, "ωB97M-V in C-PCM": 32.4}, "energy_without_thermal_terms_by_ωB97M-V_kJ_per_mol": -30.7, "centre": "Si2", "centre's_charge": 0.85, "centre's_neighbours": [{"atoms": "Si2–O4", "group": "OH, which leaves", "length_ang": 1.886, "bond_order": 0.44, "charge": -0.81, "hydrogen_bonds_accepted": 2}, {"atoms": "Si2–Ge1", "group": "GeH₃", "length_ang": 2.404, "bond_order": 0.93, "charge": 0.16, "angle_from_the_leaving_atom": 91}, {"atoms": "Si2–Ge3", "group": "GeH₃", "length_ang": 2.403, "bond_order": 0.93, "charge": 0.16, "angle_from_the_leaving_atom": 93}, {"atoms": "Si2–F5", "group": "F", "length_ang": 1.785, "bond_order": 0.41, "charge": -0.69, "hydrogen_bonds_accepted": 0, "angle_from_the_leaving_atom": 176}, {"atoms": "Si2–H13", "group": "H", "length_ang": 1.487, "bond_order": 0.9, "charge": -0.18, "angle_from_the_leaving_atom": 86}]}, {"point": "saddle 2", "what": "Between the two ends of its descents, Si2–O4 breaks, H19 moves from O7 to O4 and H24 moves from F5 to O7.", "unstable_mode_per_cm": "602i", "that_mode_mostly_changes": ["O4–H19", "O7–H19", "F5–H24"], "free_energy_at_25_C_kJ_per_mol": {"ωB97M-V": 56.7, "PBE0-D3(BJ)": 54.1, "r²SCAN-D4": 46.7, "LC-ωPBE-D3(BJ)": 58.2, "ωB97M-V in C-PCM": 52.8}, "energy_without_thermal_terms_by_ωB97M-V_kJ_per_mol": -11.0, "centre": "Si2", "centre's_charge": 0.84, "centre's_neighbours": [{"atoms": "Si2–O4", "group": "OH, which leaves", "length_ang": 1.967, "bond_order": 0.38, "charge": -0.79, "hydrogen_bonds_accepted": 2}, {"atoms": "Si2–Ge1", "group": "GeH₃", "length_ang": 2.397, "bond_order": 0.94, "charge": 0.17, "angle_from_the_leaving_atom": 90}, {"atoms": "Si2–Ge3", "group": "GeH₃", "length_ang": 2.398, "bond_order": 0.94, "charge": 0.17, "angle_from_the_leaving_atom": 89}, {"atoms": "Si2–F6", "group": "F", "length_ang": 1.757, "bond_order": 0.43, "charge": -0.68, "hydrogen_bonds_accepted": 0, "angle_from_the_leaving_atom": 176}, {"atoms": "Si2–H13", "group": "H", "length_ang": 1.484, "bond_order": 0.9, "charge": -0.17, "angle_from_the_leaving_atom": 84}], "other_changing_bonds": [{"atoms": "O4–H19", "length_ang": 1.279, "bond_order": 0.36}, {"atoms": "F5–H24", "length_ang": 1.262, "bond_order": 0.31}, {"atoms": "O7–H19", "length_ang": 1.148, "bond_order": 0.48}, {"atoms": "O7–H24", "length_ang": 1.109, "bond_order": 0.53}]}, {"point": "the products' complex", "molecules": "Ge₂SiH₇F₂⁻ + 4 H₂O", "free_energy_at_25_C_kJ_per_mol": {"ωB97M-V": 5.1, "PBE0-D3(BJ)": 17.2, "r²SCAN-D4": 9.7, "LC-ωPBE-D3(BJ)": 16.2, "ωB97M-V in C-PCM": 5.2}, "energy_without_thermal_terms_by_ωB97M-V_kJ_per_mol": -75.5, "centre": "Si2", "centre's_charge": 0.88, "centre's_neighbours": [{"atoms": "Si2–O4", "group": "OH₂, which leaves", "length_ang": 3.955, "bond_order": 0, "charge": -0.87, "hydrogen_bonds_accepted": 0}, {"atoms": "Si2–Ge1", "group": "GeH₃", "length_ang": 2.401, "bond_order": 0.94, "charge": 0.16}, {"atoms": "Si2–Ge3", "group": "GeH₃", "length_ang": 2.402, "bond_order": 0.94, "charge": 0.16}, {"atoms": "Si2–F5", "group": "F", "length_ang": 1.821, "bond_order": 0.38, "charge": -0.65, "hydrogen_bonds_accepted": 1}, {"atoms": "Si2–F6", "group": "F", "length_ang": 1.801, "bond_order": 0.4, "charge": -0.65, "hydrogen_bonds_accepted": 1}, {"atoms": "Si2–H13", "group": "H", "length_ang": 1.486, "bond_order": 0.91, "charge": -0.17}]}], "barrier": {"at_25_C_kJ_per_mol": {"ωB97M-V": 62.0, "PBE0-D3(BJ)": 64.5, "r²SCAN-D4": 52.9, "LC-ωPBE-D3(BJ)": 72.1, "ωB97M-V in C-PCM": 54.4}, "range_over_the_methods_kJ_per_mol": 19.2, "that_range_as_percent_of_ωB97M-V's_barrier": 31, "by_ωB97M-V_it_runs": "from the separate reactants to saddle 1", "its_parts_by_ωB97M-V_kJ_per_mol": {"energy_in_a_vacuum": -101.8, "the_continuum": 83.7, "zero_point_energy": 14.3, "thermal_enthalpy": -7.4, "minus_T_times_entropy": 73.2}, "the_same_rise_by_the_structures'_B3LYP-D4_kJ_per_mol": 73.0}, "rates": [{"celsius": 25, "barrier_by_ωB97M-V_kJ_per_mol": 62.0, "log10_of_the_rate_per_second_with_1_mol_per_L_of_etchant": {"ωB97M-V": 1.9, "PBE0-D3(BJ)": 1.5, "r²SCAN-D4": 3.5, "LC-ωPBE-D3(BJ)": 0.2, "ωB97M-V in C-PCM": 3.3}, "log10_of_the_dilute_rate_constant_from_the_separate_reactants_by_ωB97M-V_L_per_mol_s": 1.9}, {"celsius": 80, "barrier_by_ωB97M-V_kJ_per_mol": 74.8, "log10_of_the_rate_per_second_with_1_mol_per_L_of_etchant": {"ωB97M-V": 1.8, "PBE0-D3(BJ)": 1.4, "r²SCAN-D4": 3.1, "LC-ωPBE-D3(BJ)": 0.3, "ωB97M-V in C-PCM": 2.9}}], "net_reaction": {"about": "That bond's reaction with the neutral reagent, between separate molecules in the continuum with no explicit water, each at 1 mol/L but for water, which is pure. Against eight measured equilibria, ωB97M-V's net reactions are 28 kJ/mol (109%) too favourable for the four in which HF replaces a borate's OH, and 6 (47%) off on average for the rest. Against the NBS tables (Wagman et al., J. Phys. Chem. Ref. Data 11, Suppl. 2, 1982), ωB97M-V in SMD hydrates a lone HF 14 kJ/mol (43%) too weakly, and a water 4 kJ/mol (16%) too strongly, which by itself makes the side with HF too high.", "smiles": "F + O[SiH]([GeH3])[GeH3] >> F[SiH]([GeH3])[GeH3] + O", "free_energy_at_25_C_kJ_per_mol": {"ωB97M-V": -32.8, "PBE0-D3(BJ)": -29.9, "r²SCAN-D4": -32.7, "LC-ωPBE-D3(BJ)": -31.3, "CCSD(T)": -31.8, "ωB97M-V in C-PCM": -28.2}, "energy_without_thermal_terms_by_ωB97M-V_kJ_per_mol": -41.2}, "other_saddles_or_held_points": {"about": "These are the structures' own B3LYP-D4 energies, with no thermal terms, above the reactants' complex. None is on the paths above.", "list": [{"between": ["the products' complex", "an adduct"], "is_a_saddle": false, "energy_kJ_per_mol": 19.9, "changing_bonds_ang": ["Si–O 3.37"]}, {"between": ["the reactants' complex", "an adduct"], "is_a_saddle": false, "energy_kJ_per_mol": 63.3, "changing_bonds_ang": ["Si–F 3.28"]}]}, "starts_in_the_search": 9637, "series": ["Si–OH, with H or GeH₃ on the centre, in which what changes is the number of GeH₃ groups on the centre", "SiH(GeH₃)₂–OH with each etchant"], "structures_ang": {"the separate cluster": ["O -0.888 0.195 2.021", "Si 0.234 -0.151 0.826", "Ge 0.859 1.815 -0.393", "Ge -0.575 -1.838 -0.672", "H -1.759 0.521 1.744", "H 1.406 -0.667 1.578", "H 1.937 1.473 -1.443", "H 1.424 2.909 0.540", "H -0.359 2.405 -1.136", "H -1.830 -1.343 -1.421", "H -0.950 -3.135 0.079", "H 0.502 -2.183 -1.724"], "the reactants' complex": ["Ge -1.768 -0.786 -0.817", "Si -1.167 -1.625 1.347", "Ge -1.615 0.066 2.989", "O 0.397 -2.165 1.403", "F 0.861 2.995 -1.605", "F 1.214 1.540 -3.328", "O 2.176 -0.649 0.174", "O 1.662 -0.953 -2.524", "O 1.320 1.897 0.770", "H -3.297 -0.578 -0.897", "H -1.095 0.569 -1.108", "H -1.366 -1.765 -1.944", "H -2.022 -2.801 1.664", "H -0.933 1.408 2.640", "H -3.133 0.343 3.083", "H -1.122 -0.344 4.395", "H 1.094 -1.598 0.953", "H 1.035 2.268 -2.470", "H 1.893 0.277 0.379", "H 2.005 -0.759 -0.793", "H 1.471 -0.038 -2.849", "H 0.815 -1.419 -2.590", "H 1.105 2.322 -0.097", "H 0.468 1.795 1.224"], "saddle 1": ["Ge 0.687 2.827 -1.869", "Si -0.593 1.032 -0.818", "Ge -0.116 -0.748 -2.354", "O 0.197 1.140 0.670", "F -1.675 -0.572 0.136", "F -0.569 -2.196 3.507", "O 2.187 -0.782 0.929", "O -0.051 -2.336 1.179", "O -1.678 0.267 2.649", "H 0.623 4.207 -1.148", "H 2.210 2.528 -1.997", "H 0.232 3.124 -3.328", "H -1.955 1.618 -0.887", "H 0.821 -1.806 -1.729", "H -1.385 -1.494 -2.828", "H 0.598 -0.233 -3.630", "H -0.315 0.816 1.443", "H -0.331 -2.282 2.488", "H 2.632 -0.896 0.076", "H 1.603 0.002 0.807", "H 0.826 -1.887 1.063", "H -0.697 -1.720 0.731", "H -1.327 -0.501 3.138", "H -1.924 -0.110 1.772"], "intermediate 1": ["Ge -0.134 -2.171 0.721", "Si -0.044 -1.139 -1.448", "Ge -2.070 -0.201 -2.337", "O 0.513 0.499 -0.698", "F -0.453 -2.689 -2.233", "F 1.277 2.149 -2.235", "O -1.145 1.744 1.132", "O 0.842 1.460 3.015", "O 2.523 0.363 1.138", "H 1.273 -2.592 1.223", "H -0.701 -1.239 1.820", "H -0.996 -3.458 0.750", "H 1.228 -1.103 -2.216", "H -2.342 1.269 -1.930", "H -2.099 -0.235 -3.888", "H -3.314 -1.013 -1.888", "H -0.138 0.930 -0.090", "H 0.930 1.422 -1.554", "H -0.498 1.673 1.878", "H -1.872 1.152 1.376", "H 1.518 1.074 2.403", "H 1.219 2.303 3.309", "H 1.842 0.378 0.415", "H 2.642 -0.578 1.338"], "saddle 2": ["Ge 2.457 0.570 -1.729", "Si 1.381 -0.041 0.324", "Ge 1.595 -2.286 1.139", "O -0.208 -0.602 -0.690", "F -3.143 0.574 1.613", "F 2.726 0.564 1.277", "O -2.080 -1.326 0.674", "O -2.404 2.793 0.461", "O -1.314 1.683 -1.871", "H 2.345 2.090 -2.008", "H 1.868 -0.147 -2.968", "H 3.973 0.252 -1.703", "H 0.432 0.883 0.992", "H 0.386 -2.689 2.023", "H 2.866 -2.543 1.986", "H 1.618 -3.307 -0.026", "H -0.046 -1.268 -1.378", "H -0.915 0.858 -1.516", "H -1.196 -0.995 0.020", "H -1.710 -1.867 1.391", "H -2.678 1.963 0.938", "H -1.688 3.166 0.997", "H -1.694 2.117 -1.074", "H -2.570 -0.442 1.130"], "the products' complex": ["Ge 0.794 0.957 -1.970", "Si -1.185 1.390 -0.681", "Ge -1.744 0.325 1.398", "O 1.842 2.071 1.771", "F -2.082 0.058 -1.541", "F -0.312 2.720 0.161", "O 1.741 -0.720 1.993", "O -1.111 -2.446 -1.361", "O 1.410 -2.234 -0.278", "H 2.060 0.773 -1.103", "H 0.701 -0.280 -2.896", "H 1.100 2.167 -2.895", "H -2.158 2.371 -1.229", "H -3.284 0.326 1.596", "H -1.144 1.001 2.653", "H -1.327 -1.163 1.451", "H 1.086 2.329 1.206", "H 1.793 1.089 1.811", "H 1.583 -1.241 1.167", "H 0.971 -0.910 2.550", "H -1.680 -2.913 -0.731", "H -1.503 -1.545 -1.432", "H 0.499 -2.286 -0.661", "H 1.948 -1.837 -0.980"]}, "run_times": ["search by a learned potential (OrbMol-v2) plus a model of solvation (24 atoms): 439 s on 32 vCPUs (AMD EPYC).", "convergence of saddles, with the descents to their ends, by B3LYP-D4 in C-PCM water, in PySCF, 5 runs (24 atoms): 343 to 2,184 s each on 8 vCPUs (AMD EPYC, Intel Xeon).", "relaxation of the lowest candidates by B3LYP-D4 in C-PCM water, in PySCF, 3 runs (24 atoms): 453 to 487 s each on 8 vCPUs (AMD EPYC, Intel Xeon).", "vibrations by B3LYP-D4 in C-PCM water, in PySCF, 5 runs (24 atoms): 717 to 1,232 s each on 16 vCPUs (AMD EPYC).", "def2-TZVPD single points in PySCF, in four functionals in SMD water, and in ωB97M-V also in C-PCM and a vacuum, 11 runs (2 to 24 atoms): 11 to 997 s each on 4 vCPUs (AMD EPYC, Intel Xeon).", "search by a learned potential (OrbMol-v2) plus a model of solvation, 3 runs (11 to 12 atoms): 18 to 333 s each on 16 vCPUs (AMD EPYC).", "relaxation of the lowest candidates by B3LYP-D4 in C-PCM water, in PySCF, 5 runs (2 to 12 atoms): 12 to 105 s each on 4 vCPUs (AMD EPYC).", "vibrations by B3LYP-D4 in C-PCM water, in PySCF, 5 runs (2 to 12 atoms): 7 to 295 s each on 4 vCPUs (AMD EPYC).", "search by a learned potential (OrbMol-v2) plus a model of solvation, 2 runs (2 to 3 atoms): 10 to 11 s each on 4 vCPUs (AMD EPYC)."]}